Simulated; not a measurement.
{"formula": "Mg2NiRhSb2", "space_group": "Ibam", "property": "relaxed structure and formation energy", "method": {"name": "r²SCAN", "program": "dft", "known_error": "On compounds other than oxides and halides in our tests, it missed measured formation enthalpies by 0.06 eV per atom and volumes by 1.6% on average. Its competing phases and elements may have used any of our builds. Put on one zero, their energies agreed within 0.13 meV per atom in nine of ten, but about one magnetic run in fifty ended in another state."}, "notes": ["A learned potential took the relaxation's first steps, and DFT finished it. No distortion of lower symmetry was looked for, except any that an order of spins or orbitals brings, so the crystal may be unstable against one.", "The values with spin–orbit coupling rest on a further run, with no atom moved. All the others leave it out.", "The hull is built from a list of measured and predicted phases of these elements, in the same method. Most of those were relaxed by a learned potential and then loosely by DFT, which in a few left the potential's cell as it was.", "In our tests the cohesive energies of 22 transition metals missed by 0.4 eV per atom on average, and a compound carries its elements' errors in proportion.", "The states at the Fermi level are averaged over about 0.1 eV.", "Our list of phases has no other structure of this formula, so none was compared."], "values": {"formation_energy_eV_per_atom": -0.466, "energy_above_hull_meV_per_atom": 56, "cohesive_energy_eV_per_atom": 3.57, "band_gap_eV": 0.0, "states_at_fermi_level_per_eV_per_atom": 0.55, "unenhanced_sommerfeld_coefficient_mJ_per_K2_per_mol_of_atoms": 1.3, "density_g_per_cm3": 6.65, "volume_Å3_per_atom": 18.9, "magnetic_order": "none", "formation_energy_with_spin_orbit_eV_per_atom": -0.463, "band_gap_with_spin_orbit_eV": 0.0, "states_at_fermi_level_with_spin_orbit_per_eV_per_atom": 0.56, "dimensions_of_bonding": 3, "is_polar": false, "nearest_neighbours_Å": {"Ni–Sb": 2.61, "Rh–Sb": 2.71, "Mg–Rh": 2.73}, "neighbours": {"Mg": "2 Rh at 2.73 Å, 2 Ni at 2.77 Å and 5 Sb at 2.90 to 3.10 Å [1 more Sb at 3.31 Å]", "Ni": "4 Sb at 2.61 Å, 4 Mg at 2.77 Å, 2 Ni at 3.00 Å and 2 Rh at 3.04 Å", "Rh": "4 Sb at 2.71 Å, 4 Mg at 2.73 Å, 2 Rh at 3.00 Å and 2 Ni at 3.04 Å", "Sb": "2 Ni at 2.61 Å, 2 Rh at 2.71 Å and 5 Mg at 2.90 to 3.10 Å [1 more Mg at 3.31 Å]"}, "lowest_mixture_of_other_formulas": [{"formula": "MgNiSb", "space_group": "F-43m", "share_of_atoms": 0.5, "formation_energy_eV_per_atom": -0.439, "structure_is_from": "the Materials Project"}, {"formula": "Mg2Rh3Sb2", "space_group": "R3m", "share_of_atoms": 0.365, "formation_energy_eV_per_atom": -0.64, "structure_is_by_analogy": true}, {"formula": "Mg3Sb2", "space_group": "Ia-3", "share_of_atoms": 0.104, "formation_energy_eV_per_atom": -0.517, "structure_is_from": "the Materials Project"}, {"formula": "RhSb2", "space_group": "P2_1/c", "share_of_atoms": 0.031, "formation_energy_eV_per_atom": -0.505, "structure_is_from": "the Materials Project"}], "energy_above_that_mixture_meV_per_atom": 56}, "structure": {"cell": {"a": 6.086, "b": 12.412, "c": 6.004}, "sites": [["Mg", "8j", 0.2443, 0.3607, 0], ["Ni", "4a", 0, 0, 0.25], ["Rh", "4b", 0.5, 0, 0.25], ["Sb", "8j", 0.2349, 0.1272, 0]], "relaxed_in": "r²SCAN", "before_relaxation": {"source": "a calculated one from the Alexandria database", "space_group": "Ibam", "cell": {"a": 6.158, "b": 12.466, "c": 6.059}, "sites": [["Mg", "8j", 0.245, 0.3613, 0], ["Ni", "4a", 0, 0, 0.25], ["Rh", "4b", 0.5, 0, 0.25], ["Sb", "8j", 0.2356, 0.1279, 0]]}}, "notes_on_the_results": {"notes": ["The formation energy is relative to hcp Mg, ferromagnetic fcc Ni, fcc Rh and rhombohedral Sb.", "The Mg₃Sb₂ in the mixture lies 21 meV per atom below its usual form, which is in space group P-3m1 (COD 1539534).", "No lower state came from starting with parallel or opposed spins."]}, "run_times": {"relaxation_and_ground_state": ["The learned potential PET-OMat, first guess at the structure, which DFT may not use (12 atoms): 8 s on 4 vCPUs (Intel Xeon).", "r²SCAN single point, 6 runs (12 atoms): from 13 s (128 k-points, light settings) to 39 s (128 k-points, spin-polarised, light settings) on 4 vCPUs (AMD EPYC), summing to 2.8 min.", "r²SCAN single point, 5 runs: from 10 s (12 atoms, 432 k-points) to 30 s (24 atoms, 64 k-points, spin-polarised, light settings) on 16 vCPUs, summing to 1.9 min.", "r²SCAN relaxation (12 atoms, 200 k-points, 5 steps): 14 s on 16 vCPUs (Intel Xeon).", "r²SCAN single point with band energies (12 atoms, 200 k-points, bands at 185 k-points): 18 s on 16 vCPUs (AMD EPYC).", "r²SCAN single point with density of states (12 atoms, 75 k-points, 600-point k-mesh for the density of states): 11 s on 16 vCPUs (AMD EPYC).", "r²SCAN+SOC single point with density of states (12 atoms, 75 k-points, 600-point k-mesh for the density of states): 29 s on 16 vCPUs (AMD EPYC).", "Together these used 61 vCPU-minutes."]}}